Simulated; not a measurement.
{"material": "amorphous SiO₂/largely crystalline HfO₂ with an oxide layer of 75% Ti and 25% Dy", "family": "dipole layers between amorphous silica and largely crystalline hafnia", "design": {"dopant": "Dy", "codopant": "Ti", "share": 75}, "added_cations_1e14_per_cm2": {"Dy": 1.81, "Ti": 5.44}, "method": "Learned potentials made this structure. NEP89 quenched the two films, and PET-MAD relaxed them, and then, with every mass set to 25 u, melted the middle of the stack at 5000 K, held it at 3200 K for 4.5 ps, cooled it to 1400 K in 9 ps and then to 100 K, and relaxed it. r²SCAN in our DFT code at 500 eV (PAW, Γ point, dipole correction) then relaxed it for up to 12 steps, towards 0.12 eV/Å. Atoms tagged 0 stayed where the potentials put them, and those tagged 2 moved as one body. The undoped stacks' and crystalline oxides' values were calculated beforehand in our DFT code, with the same PAW files. A threshold shift is the vacuum step of a blank, which is the same stack with a layer of HfO₂, less this stack's. The learned potential is poor for open 4f shells, so it melted Y in place of Dy, and only the DFT relaxation tells the two apart. There Dy is trivalent, with its 4f electrons held in the core, so their levels are left out of the gap.", "check_against_measurements": "This method missed its check: for six elements, differences between mean shifts were 0.32 V off, where 0.25 was allowed and predicting no change gives 0.44. That supports a large change's direction, and not its size. The other quantities are unchecked. Measured with Dy alone, in other stacks: about −0.25 V from a 1 nm cap, of which an unknown share reached the interface (Van Elshocht et al., Journal of Vacuum Science and Technology B 27, 209, 2009). Measured with Ti alone, in other stacks: about +0.25 V for 1 nm of its oxide (Maeng et al., Applied Physics Letters 96, 082905, 2010).", "limits": "There is no silicon channel, gate metal or fixed charge, and the layer was put at the interface by hand. The potentials have no explicit long-range electrostatics. PET-MAD's energies favour large dipoles more than r²SCAN's do, so it probably exaggerates differences between layers. The slab's free faces can set its gap. The melt's height is fixed by an assumed volume for each oxide, which the added thickness mostly repeats.", "note": "This is one small glass. Its step scatters from glass to glass by 0.6 to 1.2 V, depending on the layer, so only the mean of many is a prediction. A state's shares are as our DFT code divides it among the atoms, and another division would give other shares.", "caution": "Some of these results are doubtful; see the notes after them.", "zero_of_the_shifts": "The blank only adds HfO₂ to HfO₂, which should shift nothing, yet its vacuum step lies 0.26 ± 0.05 V from that of the stack with no layer, for an unknown cause. So the zero of these shifts is unsure by about that much, and those from the blank were mostly more negative than the measured ones. This layer's mean shift is negative from the blank and positive from the stack with no layer, so the calculation doesn't show which way it moves a threshold.", "threshold_shift_of_all_cells_V": {"mean": -0.011, "standard_error": 0.064, "cells": 127, "mean_from_the_stack_with_no_layer": 0.257}, "r2SCAN": {"vacuum_step_hafnia_less_silica_eV": -1.018, "slab_gap_eV": 3.191, "highest_filled_state_shares": {"Si": 0.0, "O": 0.95, "Hf": 0.04, "Dy": 0.0, "Ti": 0.0}, "lowest_empty_state_shares": {"Si": 0.0, "O": 0.22, "Hf": 0.02, "Dy": 0.0, "Ti": 0.75}, "threshold_shift_V": -1.064, "largest_force_left_eV_per_angstrom": 0.036, "dopants": {"Dy": {"effective_coordination_number": 6.0, "oxygen_bond_angstrom": 2.273, "share_of_its_oxygens_on_Si": 0.46, "share_of_its_oxygens_on_Hf": 0.54}, "Ti": {"effective_coordination_number": 4.26, "oxygen_bond_angstrom": 1.867, "share_of_its_oxygens_on_Si": 0.24, "share_of_its_oxygens_on_Hf": 0.48}}, "Si_O_Si_bridges": 43, "oxygens_on_one_Si": 10, "O_O_bonds": 0}, "structure_from_the_learned_potentials": {"cell_angstrom": [10.5, 10.5, 29.0], "elements": "Si Si Si O O Si O Si O O O O O Si O Si O Si O O O Si O O Si O O O O O Si Si Si O Si Si O Si O O O O Si O Si O O O O O Si Si O O O Si Si O O O Si O O Si O O O O O O O O Hf O O O Hf O O O O O O O O O O O Hf Hf O O O O Hf O Hf Hf Hf Hf Hf O O O O Hf O Hf O Hf Hf O O O O Hf O O Hf O Hf Hf Hf O O Hf Hf O Hf Hf O O O O Hf O O O O O O O O O Dy O O O O O Ti Ti Ti O O Ti Ti O O O Dy O O O O O Ti", "tags": "10000010011110101010001000001111110011000001101000111111111011110110100012221221221222211111122111212121121212221121112221122111221221211122122111111111111111111111111", "positions_angstrom": [[2.716, 5.34, 11.352], [4.351, 6.326, 8.812], [2.448, 8.462, 7.963], [2.838, 4.144, 6.123], [7.627, 9.33, 5.265], [5.653, 1.527, 7.712], [5.135, 0.795, 9.038], [7.677, 0.293, 5.96], [6.146, 0.677, 6.393], [9.611, 6.485, 12.216], [6.694, 8.172, 12.426], [3.954, 6.085, 10.402], [6.15, 1.969, 15.22], [7.079, 5.138, 6.065], [8.347, 10.14, 11.882], [1.261, 4.443, 6.373], [1.783, 4.418, 10.396], [0.442, 7.311, 6.314], [4.585, 9.166, 10.563], [1.574, 8.473, 6.58], [0.241, 3.421, 5.572], [9.214, 2.897, 5.888], [7.817, 6.656, 14.344], [8.537, 1.519, 5.229], [8.112, 7.9, 5.895], [5.745, 7.101, 8.654], [7.882, 7.853, 7.516], [10.353, 6.924, 7.765], [9.546, 4.399, 10.272], [0.397, 0.009, 11.339], [0.012, 7.746, 9.202], [9.439, 10.269, 10.667], [6.894, 6.617, 12.985], [0.315, 6.397, 10.023], [7.291, 6.694, 8.505], [4.309, 4.074, 6.802], [6.011, 0.264, 13.066], [7.23, 9.674, 12.969], [3.362, 9.729, 8.311], [4.557, 2.524, 7.114], [8.149, 4.062, 5.504], [8.451, 0.153, 7.377], [8.473, 1.536, 8.246], [9.503, 8.857, 9.822], [4.02, 10.32, 9.647], [7.405, 5.312, 7.657], [1.422, 8.517, 9.201], [3.285, 7.091, 7.877], [7.002, 2.208, 8.316], [9.685, 7.836, 5.461], [5.196, 1.169, 14.174], [8.792, 5.681, 11.031], [8.156, 6.605, 9.84], [3.236, 4.259, 12.433], [7.394, 5.474, 11.926], [2.973, 9.67, 14.329], [1.897, 0.502, 11.673], [9.052, 1.023, 9.695], [1.528, 9.848, 15.046], [4.376, 4.826, 8.236], [2.828, 2.9, 13.207], [5.348, 6.286, 13.374], [1.819, 1.953, 12.348], [0.493, 4.834, 9.525], [0.984, 4.418, 7.993], [2.84, 0.653, 10.388], [4.284, 2.223, 13.379], [9.368, 2.627, 7.486], [7.648, 9.456, 14.512], [7.318, 6.586, 5.331], [1.026, 5.926, 5.735], [5.529, 4.662, 5.876], [1.417, 9.841, 19.632], [3.872, 6.351, 21.949], [6.36, 1.105, 23.708], [3.873, 9.851, 21.95], [6.701, 2.801, 19.583], [6.402, 6.352, 21.751], [1.155, 6.347, 21.772], [7.795, 1.057, 19.799], [6.359, 4.603, 23.705], [3.56, 1.098, 23.768], [5.262, 1.203, 20.092], [8.8, 8.099, 23.771], [1.114, 4.598, 23.728], [6.36, 8.108, 23.701], [9.129, 2.844, 21.956], [4.77, 6.34, 18.3], [6.66, 9.901, 19.638], [7.355, 8.433, 16.211], [0.142, 9.583, 17.932], [2.764, 10.041, 18.04], [5.466, 4.766, 16.062], [6.402, 9.858, 21.747], [2.411, 6.348, 23.351], [10.166, 6.256, 18.237], [1.262, 6.218, 19.691], [6.486, 6.413, 19.51], [10.247, 1.096, 22.251], [9.189, 8.044, 18.534], [7.652, 9.85, 23.336], [5.228, 8.178, 19.985], [1.156, 9.85, 21.77], [5.347, 4.561, 20.086], [2.562, 1.075, 20.043], [2.411, 2.847, 23.351], [7.763, 4.67, 19.239], [10.244, 4.596, 22.254], [7.766, 8.128, 19.976], [7.652, 6.349, 23.338], [2.411, 9.849, 23.352], [9.129, 9.847, 21.954], [2.247, 5.598, 17.961], [2.522, 7.982, 19.584], [6.404, 2.848, 21.748], [1.229, 2.861, 19.685], [7.5, 6.977, 17.765], [0.042, 8.098, 20.111], [7.652, 2.846, 23.337], [3.56, 8.098, 23.767], [4.991, 4.601, 22.232], [3.869, 4.493, 18.601], [4.021, 8.329, 18.237], [1.156, 2.843, 21.769], [3.875, 2.85, 21.952], [4.643, 6.392, 15.253], [3.882, 1.157, 18.566], [2.05, 7.791, 16.82], [4.99, 8.102, 22.23], [4.992, 1.101, 22.231], [9.357, 8.18, 16.371], [1.115, 8.1, 23.728], [8.798, 4.596, 23.769], [2.594, 4.545, 20.126], [10.245, 8.099, 22.253], [0.064, 4.607, 20.199], [8.159, 4.402, 16.399], [4.097, 0.195, 14.931], [1.116, 1.1, 23.728], [8.802, 1.095, 23.77], [0.078, 1.007, 19.942], [9.13, 6.348, 21.959], [3.558, 4.6, 23.766], [10.153, 3.055, 18.338], [4.011, 7.883, 12.106], [10.003, 1.761, 15.868], [5.225, 10.016, 18.178], [9.858, 4.331, 13.899], [2.66, 2.795, 18.154], [2.895, 5.534, 15.303], [0.668, 8.714, 16.17], [1.514, 5.935, 16.289], [0.226, 3.161, 15.14], [2.258, 6.649, 12.112], [1.978, 3.042, 14.576], [6.579, 3.336, 16.413], [9.656, 6.08, 13.988], [5.216, 2.909, 18.043], [7.567, 2.439, 17.736], [0.463, 6.986, 14.963], [9.276, 1.068, 17.951], [7.834, 9.665, 17.803], [0.3, 4.537, 16.379], [2.678, 9.939, 12.703], [5.354, 7.951, 16.31], [3.613, 8.19, 14.287], [9.18, 4.56, 17.907]]}, "structure_after_r2SCAN": {"cell_angstrom": [10.5, 10.5, 29.0], "elements": "Si Si Si O O Si O Si O O O O O Si O Si O Si O O O Si O O Si O O O O O Si Si Si O Si Si O Si O O O O Si O Si O O O O O Si Si O O O Si Si O O O Si O O Si O O O O O O O O Hf O O O Hf O O O O O O O O O O O Hf Hf O O O O Hf O Hf Hf Hf Hf Hf O O O O Hf O Hf O Hf Hf O O O O Hf O O Hf O Hf Hf Hf O O Hf Hf O Hf Hf O O O O Hf O O O O O O O O O Dy O O O O O Ti Ti Ti O O Ti Ti O O O Dy O O O O O Ti", "tags": "10000010011110101010001000001111110011000001101000111111111011110110100012221221221222211111122111212121121212221121112221122111221221211122122111111111111111111111111", "positions_angstrom": [[2.761, 5.275, 11.346], [4.351, 6.326, 8.812], [2.448, 8.462, 7.963], [2.838, 4.144, 6.123], [7.627, 9.33, 5.265], [5.653, 1.527, 7.712], [5.167, 0.766, 9.03], [7.677, 0.293, 5.96], [6.146, 0.677, 6.393], [9.633, 6.328, 12.218], [6.821, 8.029, 12.349], [3.978, 6.051, 10.394], [6.295, 1.817, 15.067], [7.079, 5.138, 6.065], [8.418, 10.076, 11.863], [1.261, 4.443, 6.373], [1.802, 4.384, 10.388], [0.442, 7.311, 6.314], [4.617, 9.092, 10.519], [1.574, 8.473, 6.58], [0.241, 3.421, 5.572], [9.214, 2.897, 5.888], [7.851, 6.462, 14.298], [8.537, 1.519, 5.229], [8.112, 7.9, 5.895], [5.745, 7.101, 8.654], [7.882, 7.853, 7.516], [10.353, 6.924, 7.765], [9.566, 4.322, 10.207], [0.448, -0.029, 11.296], [0.026, 7.714, 9.206], [9.48, 10.246, 10.639], [6.964, 6.478, 12.914], [0.306, 6.357, 10.027], [7.291, 6.694, 8.505], [4.309, 4.074, 6.802], [6.046, 0.054, 12.991], [7.313, 9.526, 12.912], [3.362, 9.729, 8.311], [4.557, 2.524, 7.114], [8.149, 4.062, 5.504], [8.451, 0.153, 7.377], [8.473, 1.536, 8.246], [9.522, 8.839, 9.791], [4.064, 10.277, 9.641], [7.405, 5.312, 7.657], [1.446, 8.466, 9.219], [3.285, 7.091, 7.877], [7.002, 2.208, 8.316], [9.685, 7.836, 5.461], [5.288, 1.042, 14.057], [8.82, 5.593, 10.981], [8.18, 6.571, 9.828], [3.32, 4.165, 12.376], [7.428, 5.328, 11.852], [3.068, 9.589, 14.286], [1.948, 0.441, 11.657], [9.066, 1.011, 9.688], [1.622, 9.721, 15.003], [4.376, 4.826, 8.236], [2.963, 2.794, 13.147], [5.405, 6.18, 13.273], [1.866, 1.888, 12.342], [0.513, 4.799, 9.522], [0.984, 4.418, 7.993], [2.903, 0.623, 10.39], [4.418, 2.088, 13.201], [9.368, 2.627, 7.486], [7.751, 9.308, 14.446], [7.318, 6.586, 5.331], [1.026, 5.926, 5.735], [5.529, 4.662, 5.876], [1.665, 9.606, 19.488], [4.152, 6.128, 21.811], [6.639, 0.881, 23.57], [4.152, 9.627, 21.812], [6.95, 2.578, 19.448], [6.681, 6.128, 21.613], [1.434, 6.124, 21.634], [8.059, 0.852, 19.669], [6.638, 4.379, 23.567], [3.839, 0.874, 23.631], [5.521, 0.992, 19.941], [9.079, 7.875, 23.633], [1.393, 4.374, 23.59], [6.639, 7.884, 23.563], [9.408, 2.621, 21.818], [4.996, 6.117, 18.198], [6.917, 9.694, 19.513], [7.504, 8.255, 16.133], [0.357, 9.346, 17.804], [3.012, 9.808, 17.911], [5.624, 4.566, 15.948], [6.681, 9.635, 21.609], [2.69, 6.125, 23.214], [10.374, 6.026, 18.086], [1.5, 5.996, 19.545], [6.719, 6.188, 19.388], [10.526, 0.872, 22.113], [9.409, 7.816, 18.411], [7.932, 9.626, 23.198], [5.484, 7.972, 19.85], [1.435, 9.626, 21.632], [5.599, 4.325, 19.947], [2.824, 0.841, 19.906], [2.69, 2.623, 23.213], [8.007, 4.456, 19.102], [10.523, 4.372, 22.116], [8.02, 7.908, 19.867], [7.931, 6.125, 23.2], [2.69, 9.625, 23.214], [9.408, 9.623, 21.816], [2.466, 5.36, 17.806], [2.759, 7.748, 19.434], [6.683, 2.624, 21.61], [1.486, 2.638, 19.548], [7.677, 6.788, 17.653], [0.289, 7.866, 19.97], [7.931, 2.622, 23.199], [3.839, 7.875, 23.63], [5.27, 4.377, 22.094], [4.108, 4.273, 18.462], [4.285, 8.117, 18.122], [1.436, 2.619, 21.631], [4.154, 2.626, 21.814], [4.803, 6.193, 15.176], [4.123, 0.931, 18.424], [2.181, 7.563, 16.683], [5.269, 7.879, 22.092], [5.271, 0.877, 22.093], [9.495, 7.973, 16.232], [1.394, 7.876, 23.59], [9.077, 4.372, 23.631], [2.849, 4.333, 19.983], [10.524, 7.875, 22.116], [0.321, 4.386, 20.06], [8.334, 4.223, 16.257], [4.158, 0.159, 14.874], [1.395, 0.876, 23.59], [9.081, 0.871, 23.632], [0.336, 0.782, 19.788], [9.409, 6.124, 21.821], [3.838, 4.376, 23.628], [10.403, 2.836, 18.207], [4.06, 7.805, 12.083], [10.184, 1.559, 15.735], [5.489, 9.803, 18.039], [9.961, 4.086, 13.771], [2.9, 2.568, 18.027], [3.047, 5.387, 15.129], [0.802, 8.487, 16.042], [1.678, 5.72, 16.161], [0.397, 2.949, 14.993], [2.299, 6.569, 12.122], [2.207, 2.882, 14.572], [6.766, 3.139, 16.298], [9.713, 5.829, 13.966], [5.463, 2.705, 17.891], [7.808, 2.231, 17.591], [0.574, 6.729, 14.854], [9.517, 0.847, 17.833], [8.076, 9.466, 17.71], [0.459, 4.31, 16.234], [2.729, 9.861, 12.666], [5.497, 7.752, 16.237], [3.747, 8.132, 14.248], [9.398, 4.315, 17.763]]}, "notes_on_the_results": {"known_limit": "Where our DFT code holds a lanthanide's 4f shell in the core, it uses pslibrary's PAW files with an added f projector. That projector was set by agreement with VASP, so a repeat in VASP isn't wholly independent. "}, "run_times": ["melt and quench of 2 cells with the learned potential PET-MAD, 64 runs (167 atoms): 2,048 to 5,146 s each on 4 vCPUs (AMD EPYC, Intel Xeon).", "r²SCAN relaxation in our DFT code, 127 runs (167 atoms): 100 to 1,174 s each on 16 vCPUs (AMD EPYC, Intel Xeon).", "HSE06 single point in our DFT code, 4 runs (167 atoms): 507 to 1,115 s each on 16 vCPUs (AMD EPYC, Intel Xeon)."]}